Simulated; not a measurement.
{"material": "amorphous Al₈₆Ti₁₄ oxide", "nominal_atomic_percent": {"Al": 33.46, "O": 61.09, "Ti": 5.45}, "how_its_cells_were_made": "The learned potential PET-MAD-S 1.6 cooled 6 melts of about 102 atoms (starting temperature 3000 to 3500 K) at 66 to 78 K/ps, with its pressure corrected to DFT's, to 45% of their starting temperature, and then to 300 K in a few ps. VASP, in r²SCAN+rVV10 without spin, then relaxed each glass's atoms and volume at 0 K. Springs kept the hot anions from pairing. So fast a quench leaves more disorder than a real glass has, and the composition may really crystallise or unmix.", "cell": "Number 6 of 6. One cell's values scatter about the glass's.", "atoms_in_the_cell": {"Al": 34, "O": 61, "Ti": 5}, "structure": {"method": "A learned potential's quench, last relaxed in r²SCAN+rVV10 by our DFT code.", "cubic_cell_side_angstrom": 10.335, "positions_angstrom": {"Al": [[5.88, 4.73, 1.45], [8.93, 5.37, 3.04], [8.62, 9.8, 4.24], [0.59, 2.81, 3.99], [4.27, 9.28, 1.59], [4.3, 4.21, 6.65], [0.8, 7.26, 8.0], [7.99, 2.83, 3.03], [3.78, 0.46, 9.47], [1.69, 1.37, 1.61], [9.23, 5.71, 5.84], [4.09, 7.35, 4.29], [9.93, 10.21, 6.92], [1.95, 4.35, 1.03], [0.32, 6.34, 0.31], [4.33, 3.33, 9.6], [3.58, 3.24, 3.44], [6.93, 2.1, 10.32], [2.49, 9.82, 7.13], [9.83, 8.33, 1.98], [3.57, 6.48, 10.2], [3.76, 7.2, 7.16], [7.28, 0.21, 1.91], [6.1, 6.63, 9.45], [1.29, 9.88, 4.23], [9.94, 2.95, 10.0], [8.44, 7.22, 8.38], [2.03, 8.73, 0.08], [6.88, 4.31, 7.55], [9.55, 2.91, 7.03], [6.55, 9.57, 9.5], [1.29, 6.65, 3.35], [7.36, 1.78, 5.5], [1.88, 2.21, 7.91]], "O": [[4.78, 4.35, 2.76], [7.91, 5.84, 4.51], [5.85, 0.71, 5.42], [3.24, 5.61, 6.69], [9.6, 3.57, 3.07], [4.84, 7.84, 5.89], [4.54, 7.02, 8.72], [3.85, 8.79, 3.33], [2.62, 6.44, 4.43], [5.69, 10.05, 2.5], [2.44, 9.68, 9.02], [8.85, 1.3, 6.63], [6.65, 2.54, 6.99], [0.39, 8.37, 0.53], [2.02, 3.86, 4.08], [7.47, 0.27, 0.15], [5.7, 3.41, 0.37], [4.95, 9.6, 10.23], [5.39, 6.18, 0.62], [1.63, 5.94, 1.77], [0.33, 2.89, 8.37], [2.78, 0.03, 1.13], [1.88, 6.93, 9.49], [8.25, 2.9, 9.52], [7.38, 4.6, 2.38], [1.17, 0.69, 7.2], [7.35, 8.76, 4.82], [8.19, 1.14, 4.02], [9.88, 8.66, 7.8], [5.62, 6.55, 3.9], [2.22, 8.06, 7.07], [3.93, 0.45, 7.51], [7.28, 1.96, 1.77], [2.54, 2.92, 1.86], [8.55, 4.31, 6.78], [8.21, 7.01, 6.63], [7.24, 5.67, 8.64], [5.96, 5.23, 6.18], [9.41, 6.61, 1.82], [3.35, 7.88, 0.93], [2.98, 2.12, 9.34], [8.61, 9.44, 2.49], [2.66, 3.33, 6.81], [7.14, 3.23, 4.51], [1.05, 1.13, 3.36], [0.35, 4.46, 0.28], [6.68, 9.93, 7.79], [9.83, 6.5, 9.08], [4.51, 3.66, 4.99], [2.74, 9.99, 5.25], [10.11, 9.73, 5.18], [7.25, 7.97, 9.49], [0.32, 1.7, 0.63], [10.32, 5.82, 4.26], [0.3, 3.26, 5.67], [0.54, 5.9, 6.71], [3.28, 4.7, 10.25], [5.44, 1.54, 9.25], [3.89, 1.49, 3.53], [5.08, 4.05, 8.19], [0.84, 8.41, 3.21]], "Ti": [[5.68, 0.98, 7.4], [1.77, 4.82, 5.76], [5.99, 4.68, 4.3], [4.52, 0.07, 4.25], [6.76, 7.22, 5.41]]}}, "density": {"method": "The volume that VASP's r²SCAN+rVV10 gave after the learned potential's quench.", "known_error": "It was 4% from the measured density (root mean square) in 45 oxide glasses and dense films.", "g_per_cm3": 3.21}, "thermal_conductivity": {"method": "Calculated by the harmonic theory of Allen and Feldman, in r²SCAN+rVV10 without spin, by our plane-wave PAW DFT code. That relaxed the cell's atoms again at its volume, to 0.003 eV/Å, and found its force constants by perturbation theory, at 500 eV and Γ. They were interpolated to 4×4×4 wavevectors, with the long-ranged forces of the Born charges. A mode's diffusivity sums its couplings to the others by the heat flux, and we gave that sum's delta function a Gaussian's standard deviation of 1.5 meV, which is four spacings of the lower half of the modes. The modes have Bose–Einstein statistics, and the structure is frozen at every temperature. Anharmonicity, the long free paths of sound waves, any electrons' heat and a film's interfaces are left out.", "known_error": "It usually reads low, and it failed its check on films. For about 55 bulk oxide glasses at room temperature, it gave a median 0.8 of the measured value, and 0.65 to 1.1 for eight in ten. About a quarter of those were measured as diffusivities, which we multiplied by our own heat capacities. For 19 oxide and nitride films the median was 0.8 too, but that range was 0.5 to 1.6, and it predicted the changes between one laboratory's films no better than assuming none. In–Zn and In–Ga–Zn oxides read 0.45 to 0.75, and no oxide of Hf or Zr could be checked. Other temperatures are nearly unchecked, and the cold values can be much lower still, as Si₃N₄'s was at 100 K.", "at_300_k_w_per_m_k": 1.45, "along_x_y_and_z_at_300_k_w_per_m_k": [1.56, 1.39, 1.39], "by_temperature_w_per_m_k": {"100 K": 0.545, "150 K": 0.872, "200 K": 1.13, "250 K": 1.31, "300 K": 1.45, "400 K": 1.63, "500 K": 1.73, "600 K": 1.79}}, "dielectric_response": {"method": "Perturbation theory in r²SCAN+rVV10 by our DFT code, on a shifted 2×2×2 mesh, with the ions' part from the harmonic modes at Γ. One soft mode can dominate that part in a cell.", "known_error": "These weren't themselves checked against measurements. In 356 oxide cells both constants were a median 2% above those of a method in VASP, whose static constant erred by about 25% against measured oxides. That one was 1.6 to 1.8 times too high for five of nine films with much La or Zr, and only 0.4 to 0.6 of the four highest measured constants, those of Nb₂O₅, SrTa₂O₆, LaLuO₃ and a bismuth borate.", "electronic_dielectric_constant": 3.09, "static_dielectric_constant": 11.4, "mean_born_charges_e": {"Al": 2.82, "O": -1.9, "Ti": 4.01}}, "run_times": ["r²SCAN+rVV10 relaxation, perturbation theory with a field and Allen–Feldman sums in our DFT code (100 atoms): 389 s on 16 vCPUs (AMD EPYC)."]}